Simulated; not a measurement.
{"formula": "Sn2AsP", "space_group": "Amm2", "property": "band gap", "method": {"name": "HSE06, without phonons or spin–orbit coupling, but for the values that name the coupling", "program": "dft", "known_error": "In our tests HSE06 closed several narrow gaps, of up to 0.3 eV, and an optical one of 0.75 eV. A zero can also be false where the real crystal has a lower symmetry."}, "values": {"band_gap_eV": 0.0, "band_gap_with_spin_orbit_eV": 0.0}, "structure": {"cell": {"a": 5.516, "b": 5.525, "c": 6.216}, "sites": [["Sn", "2a", 0, 0, 0], ["Sn", "2b", 0.5, 0, 0.4815], ["As", "2a", 0, 0, 0.5658], ["P", "2b", 0.5, 0, 0.0613]], "relaxed_in": "r²SCAN", "starting_structure": "a calculated one from the Alexandria database"}, "ground_state": {"method": "r²SCAN", "program": "dft", "energy_above_hull_meV_per_atom": 38, "band_gap_eV": 0.0, "band_gap_with_spin_orbit_eV": 0.0, "magnetic_order": "none"}, "notes_on_the_results": {"notes": ["When HSE06 is made self-consistent with spin–orbit coupling, there is still no gap."]}, "run_times": {"this_property": ["HSE06 single point with band energies (4 atoms, 245 k-points, bands at 9 k-points): 19 s on 16 vCPUs (AMD EPYC).", "r²SCAN+SOC single point with band energies (4 atoms, 300 k-points, with a search for the band edges over many further k-points): 11 s on 16 vCPUs (AMD EPYC).", "HSE06+SOC single point with band energies (4 atoms, 245 k-points, bands at 5 k-points): 2.4 min on 16 vCPUs (AMD EPYC).", "Together these used 46 vCPU-minutes."]}}